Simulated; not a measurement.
{"title": "On α-AlF₃(11-20), one Al atom takes 1 CH₃ in exchange for the surface's halide", "sort": "ligand exchange", "process": "A model of a step in thermal atomic layer etching. Materials and reagents are varied systematically, so this pair needn't be a known or workable etch.", "surface": "α-AlF₃(11-20). The reacting atom is one of the top Al atoms, chosen for its low coordination. It starts with 5 F as neighbours, of which 1 F is terminal.", "notation": "Each energy is that of its equation's right side less the left, so it's negative where energy is released. What isn't in square brackets is a gas.", "series": [{"series": "On fluorides and fluorinated surfaces, a metal atom takes 1 CH₃ in exchange for the surface's halide", "what_changes": "the surface", "here": "α-AlF₃(11-20)"}, {"series": "On surfaces of AlF₃, a metal atom takes 1 CH₃ in exchange for the surface's halide", "what_changes": "the face or the site", "here": "α-AlF₃(11-20)"}, {"series": "On α-AlF₃(11-20), one Al atom takes 1 of an anionic ligand in exchange for the surface's halide", "what_changes": "the ligand", "here": "CH₃"}, {"series": "On α-AlF₃(11-20), one Al atom takes one CH₃ after another", "what_changes": "their number", "here": 1}], "method": {"slab": "The slab was cut from the crystal, at r²SCAN+rVV10's lattice, as a stoichiometric and nonpolar one whose ending the learned potential PET-MAD chose. Both its sides were relaxed in r²SCAN+rVV10 before its lowest atoms were held. For this record DFT relaxed all but the 20 held atoms of the slab's 128 (Al₃₂F₉₆), in a periodic cell of 11.85 by 12.49 Å at 69° (1.39 nm²) that is 30 Å high.", "dft": "Plane-wave PAW DFT in our DFT code, with a cutoff of 570 eV (around which the plane waves fade out), the Γ point alone, Gaussian smearing of 0.02 eV and a dipole correction. Each gas is one molecule in a box, at the same cutoff. Structures were converged on r²SCAN+rVV10's own forces, to 0.03 eV/Å unless a doubt says otherwise, by our optimiser, in which a learned potential only chooses the next point. Each energy is then a single point with a search for lower electronic states, magnetic ones included. The values in HSE06-D3(BJ), rev-vdW-DF2, RPBE and ωB97M-V are such single points on r²SCAN+rVV10's structures, and not those methods' own minima or saddles. RPBE has no dispersion term, so can put a state that dispersion binds, as it does a large adsorbed molecule, far too high.", "search": "Each changed surface was searched with the potential PET-MAD-S 1.6, learned from r²SCAN without spin, with D3(BJ) added, in 144 to 480 relaxations from random starts, short hot dynamics, ligands placed anew and hops of anions. Only forms in which every ligand is whole and bonded to the reacting atom, and no other metal atom has moved by over 1.6 Å, were counted. Those counts include a deeper search, from new starts and with more moves of anions, for the surface without its Al atom and 3 F. The vacancy was also searched without the limit on moves. Molecules' shapes and spins were searched with the learned potential OrbMol-v2. DFT relaxed the lowest one or few of each, and its own lowest is given. A lower form may exist.", "crystal": "The bulk crystal is AlF₃ in the space group R-3c, relaxed in r²SCAN+rVV10, with a 5×5×5 mesh of k-points."}, "known_errors": ["This sort missed our check against the temperatures at which chlorosilanes and TiCl₄ begin to etch fluoride powders, which tests only an order. Over 17 cases, the energy of an atom's whole removal from one flat face in r²SCAN+rVV10 put 28 of 38 like pairs (74%) in the measured order, where the mark was 75% and chance gives 50%. Those cases rest on seven slabs, and no other ligand or sort of surface was tested.", "A search with twice the effort and another seed led DFT to a form of one of the changed surfaces over 0.1 eV lower in 11 of 46 repeated cases (by up to 1.33 eV). Those repeats were made without any deeper search. On halides, slabs with 1.5 to 2.1 times the atoms changed 12 cases' energies by 0.076 eV on average (2.1% of their mean size), and by at most 0.22. VASP, on the same structures and where it found the same total moments, changed 26 cases' energies by 0.035 eV on average (1.3% of their mean size), and by at most 0.18. A finer k-mesh changed 24 cases' energies by 0.007 eV on average (0.2% of their mean size), and by at most 0.08.", "With two or more ligands on the atom, one search alone can miss a far lower form. ", "Molecules and crystals passed our check of the changes between like cases, against measured or tabulated enthalpies, which include the vibrations that these energies lack. r²SCAN+rVV10's mean errors, with their shares of the enthalpies' mean size, were 0.17 eV (5%) for 19 sublimations of halides, 0.10 eV (9%) for 13 gaseous dimers and adducts, 0.31 eV (33%) for 9 gas reactions that each exchange two to four F for Cl (half of it from InF₃ alone) and 0.33 eV (35%) for 4 reactions that form gaseous acetylacetonates. In the first two groups its values mostly lie above the enthalpies. On r²SCAN+rVV10's structures the four shares were 4, 8, 50 and 52% in HSE06-D3(BJ); 11, 10, 39 and 46% in rev-vdW-DF2; 43, 42, 41 and 53% in RPBE; 4, 5, 35 and 24% in ωB97M-V.", "Energies are electronic ones, extrapolated to no smearing, with no zero-point, thermal or entropy terms and no spin–orbit coupling. They hold for this slab and coverage, and the slab's size wasn't varied for this case.", "These are differences between minima. No barrier was calculated, nor any decomposition of the ligands, and each gas is the one written molecule, though some would condense or form larger ones."], "values": [{"quantity": "energy to take up the last ligand from its acid", "definition": "[the starting surface] + CH₄ → [the surface with 1 CH₃ on its Al atom and 1 F fewer] + HF", "eV": {"r²SCAN+rVV10": 1.88, "HSE06-D3(BJ)": 1.72, "rev-vdW-DF2": 1.75, "RPBE": 1.84, "ωB97M-V": 1.78}, "agreement": "The 4 methods with dispersion agree on the sign, and span 0.16 eV, or 9% of r²SCAN+rVV10's value. RPBE, without dispersion, has the same sign as r²SCAN+rVV10."}, {"quantity": "energy for the atom to leave with its ligands", "definition": "[the surface with 1 CH₃ on its Al atom and 1 F fewer] → [the surface without its Al atom and 3 F] + AlF₂(CH₃)", "eV": {"r²SCAN+rVV10": 4.17, "HSE06-D3(BJ)": 3.82, "rev-vdW-DF2": 3.44, "RPBE": 2.02, "ωB97M-V": 3.97}, "agreement": "The 4 methods with dispersion agree on the sign, and span 0.73 eV, or 18% of r²SCAN+rVV10's value. RPBE, without dispersion, has the same sign as r²SCAN+rVV10."}, {"quantity": "energy for the atom to leave as its plain halide", "definition": "[the starting surface] → [the surface without its Al atom and 3 F] + AlF₃", "eV": {"r²SCAN+rVV10": 4.28, "HSE06-D3(BJ)": 3.91, "rev-vdW-DF2": 3.52, "RPBE": 2.24, "ωB97M-V": 4.06}, "agreement": "The 4 methods with dispersion agree on the sign, and span 0.76 eV, or 18% of r²SCAN+rVV10's value. RPBE, without dispersion, has the same sign as r²SCAN+rVV10."}, {"quantity": "energy of the whole removal from this site", "definition": "[the starting surface] + CH₄ → [the surface without its Al atom and 3 F] + AlF₂(CH₃) + HF", "eV": {"r²SCAN+rVV10": 6.05, "HSE06-D3(BJ)": 5.54, "rev-vdW-DF2": 5.19, "RPBE": 3.87, "ωB97M-V": 5.75}, "agreement": "The 4 methods with dispersion agree on the sign, and span 0.86 eV, or 14% of r²SCAN+rVV10's value. RPBE, without dispersion, has the same sign as r²SCAN+rVV10."}, {"quantity": "energy of the vacancy's healing", "definition": "[the surface without its Al atom and 3 F] → [the surface without its Al atom and 3 F, with its other metal atoms free to change sites]", "eV": {"HSE06-D3(BJ)": -0.85, "rev-vdW-DF2": -0.84, "RPBE": -0.67, "ωB97M-V": -0.92}}, {"quantity": "energy of the whole removal from the bulk crystal", "definition": "[one Al atom's share of the bulk crystal] + CH₄ → AlF₂(CH₃) + HF", "eV": {"r²SCAN+rVV10": 5.2, "HSE06-D3(BJ)": 4.77, "rev-vdW-DF2": 4.5, "RPBE": 3.44, "ωB97M-V": 4.95}, "agreement": "The 4 methods with dispersion agree on the sign, and span 0.70 eV, or 13% of r²SCAN+rVV10's value. RPBE, without dispersion, has the same sign as r²SCAN+rVV10."}, {"quantity": "dimerisation energy of the product", "definition": "2 AlF₂(CH₃) → (AlF₂(CH₃))₂", "eV": {"r²SCAN+rVV10": -2.16, "HSE06-D3(BJ)": -1.99, "rev-vdW-DF2": -1.83, "RPBE": -1.5, "ωB97M-V": -2.03}, "agreement": "The 4 methods with dispersion agree on the sign, and span 0.33 eV, or 15% of r²SCAN+rVV10's value. RPBE, without dispersion, has the same sign as r²SCAN+rVV10."}, {"quantity": "energy to take up the last ligand from another reagent", "definition": "[the starting surface] + Al(CH₃)₃ → [the surface with 1 CH₃ on its Al atom and 1 F fewer] + AlF(CH₃)₂", "eV": {"r²SCAN+rVV10": -0.29, "HSE06-D3(BJ)": -0.32, "rev-vdW-DF2": -0.35, "RPBE": -0.22, "ωB97M-V": -0.34}, "agreement": "The 4 methods with dispersion agree on the sign, and span 0.06 eV, or 21% of r²SCAN+rVV10's value. RPBE, without dispersion, has the same sign as r²SCAN+rVV10."}, {"quantity": "energy of the whole removal from this site by that reagent", "definition": "[the starting surface] + Al(CH₃)₃ → [the surface without its Al atom and 3 F] + AlF₂(CH₃) + AlF(CH₃)₂", "eV": {"r²SCAN+rVV10": 3.88, "HSE06-D3(BJ)": 3.5, "rev-vdW-DF2": 3.09, "RPBE": 1.81, "ωB97M-V": 3.63}, "agreement": "The 4 methods with dispersion agree on the sign, and span 0.79 eV, or 20% of r²SCAN+rVV10's value. RPBE, without dispersion, has the same sign as r²SCAN+rVV10."}], "notes": ["The energies of leaving and removal are to the vacancy at the atom's own site. Adding the energy of healing gives them once its neighbours have moved."], "states": {"about": "All of these are r²SCAN+rVV10's, unless a key names another method. An atom's number is its place in the cell, and a bonded neighbour is any atom within about 1.3 times the sum of the covalent radii. A slab's gap and edges are those of the whole thin slab at its k-points, surface states and underside included, so they aren't the material's own. Where a molecule has no bound empty level, its LUMO is a state of its box. The dipole is the whole cell's, and is positive where its positive end is on top. Numbers differ from state to state. Positions are those of the reacting atom, its ligands and their bonded neighbours, or of the atoms around a vacancy, with the vacuum along +z.", "each": [{"state": "the starting surface", "formula": "Al₃₂F₉₆", "bonded_neighbours_Å": {"Al32": "F117 1.64, F90 1.76, F87 1.79, F86 1.81, F102 1.83"}, "bonds_that_tie_it_to_the_surface_Å": {"Al32": [1.76, 1.79, 1.81, 1.83]}, "bader_charges_e": {"Al32": 2.65}, "gap_eV": {"r²SCAN+rVV10": 7.12, "HSE06-D3(BJ)": 8.54}, "band_edges_from_the_vacuum_eV": {"r²SCAN+rVV10": {"highest_filled": -10.54, "lowest_empty": -3.43}, "HSE06-D3(BJ)": {"highest_filled": -11.74, "lowest_empty": -3.2}}, "dipole_e_Å": 0.0, "positions_Å": "Al32 2.21 5.83 14.37; F86 1.20 7.26 14.83; F87 0.74 5.15 13.60; F90 2.78 6.72 12.96; F102 3.07 4.34 13.75; F117 3.17 5.92 15.69"}, {"state": "the surface with 1 CH₃ on its Al atom and 1 F fewer", "formula": "Al₃₂CH₃F₉₅", "bonded_neighbours_Å": {"Al32": "F90 1.79, F87 1.82, F86 1.85, F116 1.88, C128 1.93"}, "bonds_that_tie_it_to_the_surface_Å": {"Al32": [1.79, 1.82, 1.85, 1.88]}, "ligands'_bonds_to_metal_atoms_Å": ["CH₃: C128–Al32 1.93"], "rise_from_its_starting_place_Å": 0.09, "bader_charges_e": {"Al32": 2.56, "C128": -0.77, "sum over the ligands": -0.72}, "gap_eV": {"r²SCAN+rVV10": 5.4, "HSE06-D3(BJ)": 6.34}, "band_edges_from_the_vacuum_eV": {"r²SCAN+rVV10": {"highest_filled": -8.51, "lowest_empty": -3.11}, "HSE06-D3(BJ)": {"highest_filled": -9.21, "lowest_empty": -2.88}}, "dipole_e_Å": 0.24, "positions_Å": "Al32 2.21 5.83 14.46; F86 1.16 7.30 14.82; F87 0.76 5.15 13.61; F90 2.80 6.70 13.01; F116 3.10 4.32 13.77; C128 3.16 5.85 16.14; H129 4.22 5.60 16.02; H130 3.10 6.82 16.63; H131 2.76 5.11 16.83"}, {"state": "CH₄", "formula": "CH₄", "bonded_neighbours_Å": {"H1": "C2 1.09"}, "bader_charges_e": {"H1": -0.01, "C2": 0.02}}, {"state": "HF", "formula": "HF", "bonded_neighbours_Å": {"H1": "F2 0.92"}, "bader_charges_e": {"H1": 0.72, "F2": -0.72}}, {"state": "the surface without its Al atom and 3 F", "formula": "Al₃₁F₉₃", "other_starts_relaxed_by_dft_lie_higher_by_eV": [0.06, 0.1, 0.26, 0.53], "bonded_neighbours_Å": {"F113": "Al21 1.68", "F85": "Al16 1.67", "Al21": "F113 1.68, F88 1.82, F90 1.83, F87 1.83, F101 1.85, F89 1.87", "Al30": "F112 1.61, F73 1.71, F83 1.71, F108 1.75", "Al24": "F116 1.61, F106 1.71, F98 1.71, F104 1.71"}, "gap_eV": {"r²SCAN+rVV10": 6.67, "HSE06-D3(BJ)": 8.06}, "dipole_e_Å": 0.44, "positions_Å": "Al21 15.94 7.26 12.10; Al24 15.96 2.72 14.42; Al30 12.26 8.63 14.19; F85 12.39 5.20 13.55; F113 14.55 6.82 12.94"}, {"state": "AlF₂(CH₃)", "formula": "AlCH₃F₂", "bonded_neighbours_Å": {"Al1": "F2 1.64, F3 1.64, C4 1.92"}, "bader_charges_e": {"Al1": 2.49, "F2": -0.88, "F3": -0.88, "C4": -0.78}, "homo_lumo_gap_eV": {"r²SCAN+rVV10": 7.12, "HSE06-D3(BJ)": 7.71}, "positions_Å": "Al1 8.09 7.55 8.19; F2 7.89 6.11 7.43; F3 8.32 7.49 9.82; C4 8.06 9.23 7.25; H5 8.87 9.88 7.58; H6 8.14 9.09 6.17; H7 7.12 9.76 7.45"}, {"state": "AlF₃", "formula": "AlF₃", "bonded_neighbours_Å": {"Al1": "F4 1.63, F3 1.63, F2 1.63"}, "bader_charges_e": {"Al1": 2.6, "F4": -0.87}}, {"state": "the surface without its Al atom and 3 F, with its other metal atoms free to change sites", "formula": "Al₃₁F₉₃", "other_starts_relaxed_by_dft_lie_higher_by_eV": [0.0, 0.1], "bonded_neighbours_Å": {"F88": "Al30 1.76, Al21 1.79", "F85": "Al16 1.80, Al30 1.84", "Al30": "F113 1.63, F88 1.76, F73 1.78, F85 1.84, F83 1.87", "F100": "Al24 1.64", "Al27": "F111 1.62, F108 1.68, F109 1.72, F107 1.72"}, "gap_eV": {"r²SCAN+rVV10": 6.77, "HSE06-D3(BJ)": 8.18}, "dipole_e_Å": 0.13}, {"state": "(AlF₂(CH₃))₂", "formula": "Al₂C₂H₆F₄", "bonded_neighbours_Å": {"Al1": "F2 1.64, F10 1.81, F3 1.81, C4 1.92", "Al8": "F9 1.64, F3 1.81, F10 1.81, C11 1.92"}, "bader_charges_e": {"Al1": 2.53, "Al8": 2.53, "F10": -0.91, "C11": -0.78}}, {"state": "Al(CH₃)₃", "formula": "AlC₃H₉", "bonded_neighbours_Å": {"Al1": "C2 1.95, C10 1.95, C6 1.95"}, "bader_charges_e": {"Al1": 2.35, "C10": -0.75}}, {"state": "AlF(CH₃)₂", "formula": "AlC₂H₆F", "bonded_neighbours_Å": {"Al1": "F2 1.66, C3 1.94, C7 1.94"}, "bader_charges_e": {"Al1": 2.41, "F2": -0.89, "C7": -0.77}}]}, "run_times": ["r²SCAN+rVV10 relaxation in our DFT code, with the learned potential PET-MAD choosing the steps, 10 runs (124 to 131 atoms): 43 to 155 s each on 16 vCPUs (AMD EPYC, Intel Xeon).", "r²SCAN+rVV10 single point in our DFT code, with a search for lower electronic states, 10 runs (124 to 131 atoms): 50 to 117 s each on 16 vCPUs (AMD EPYC, Intel Xeon).", "search for low forms with the learned potential PET-MAD and D3(BJ), 5 runs (124 to 131 atoms): 1,022 to 3,736 s each on 16 vCPUs (AMD EPYC, Intel Xeon).", "search for low forms with the learned potential PET-MAD and D3(BJ) (128 atoms): 2,065 s on 32 vCPUs (Intel Xeon).", "rev-vdW-DF2 single point in our DFT code, with a search for lower electronic states, 4 runs (124 to 131 atoms): 34 to 61 s each on 16 vCPUs (AMD EPYC, Intel Xeon).", "RPBE single point in our DFT code, with a search for lower electronic states, 4 runs (124 to 131 atoms): 24 to 78 s each on 16 vCPUs (AMD EPYC, Intel Xeon).", "HSE06-D3(BJ) single point in our DFT code, with a search for lower electronic states, 4 runs (124 to 131 atoms): 11 to 13 s each on one H200.", "ωB97M-V single point in our DFT code, with a search for lower electronic states, 4 runs (124 to 131 atoms): 23 to 42 s each on one H200.", "search for a molecule's low forms with the learned potential OrbMol-v2, 7 runs (2 to 13 atoms): 12 to 77 s each on 8 vCPUs (AMD EPYC).", "r²SCAN+rVV10 relaxation of a molecule in our DFT code, with the learned potential OrbMol-v2 choosing the steps, 7 runs (2 to 14 atoms): 12 to 34 s each on 16 vCPUs (AMD EPYC).", "r²SCAN+rVV10 single point of a molecule in our DFT code, with a search for lower electronic states, 7 runs (2 to 14 atoms): 29 to 50 s each on 8 vCPUs (AMD EPYC).", "rev-vdW-DF2 single point of a molecule in our DFT code, with a search for lower electronic states, 7 runs (2 to 14 atoms): 18 to 37 s each on 8 vCPUs (AMD EPYC).", "RPBE single point of a molecule in our DFT code, with a search for lower electronic states, 7 runs (2 to 14 atoms): 9 to 19 s each on 8 vCPUs (AMD EPYC).", "HSE06-D3(BJ) single point of a molecule in our DFT code, with a search for lower electronic states, 6 runs (2 to 13 atoms): 19 to 41 s each on 8 vCPUs (AMD EPYC).", "ωB97M-V single point of a molecule in our DFT code, with a search for lower electronic states, 4 runs (2 to 7 atoms): 63 to 83 s each on 8 vCPUs (AMD EPYC).", "HSE06-D3(BJ) single point of a molecule in our DFT code, with a search for lower electronic states (14 atoms): 14 s on one H200.", "ωB97M-V single point of a molecule in our DFT code, with a search for lower electronic states, 3 runs (10 to 14 atoms): 19 s each on one H200.", "a run of our DFT code that needed more memory, 2 runs (10 to 13 atoms): 31 to 49 s each on 8 vCPUs (AMD EPYC).", "r²SCAN+rVV10 single point of the bulk crystal in our DFT code, with a search for lower electronic states (8 atoms): 4 s on 16 vCPUs (AMD EPYC).", "rev-vdW-DF2 single point of the bulk crystal in our DFT code, with a search for lower electronic states (8 atoms): 4 s on 16 vCPUs (AMD EPYC).", "RPBE single point of the bulk crystal in our DFT code, with a search for lower electronic states (8 atoms): 3 s on 16 vCPUs (AMD EPYC).", "HSE06-D3(BJ) single point of the bulk crystal in our DFT code, with a search for lower electronic states (8 atoms): 42 s on 16 vCPUs (AMD EPYC).", "ωB97M-V single point of the bulk crystal in our DFT code, with a search for lower electronic states (8 atoms): 23 s on one H200."]}